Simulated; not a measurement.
{"guest": "Ta", "face": "Ni(111)", "about": "Ta in place of Ni, from the face inwards. That bears on whether it gathers at the face of a growing film of Ni, or is buried in it.", "method": "Plane-wave PAW DFT in VASP 6.6.1, with its usual datasets at 450 eV. rev-vdW-DF2 made the structures, from the proposals of the learned potential PET-MAD. RPBE, BEEF-vdW and r²SCAN+rVV10 are single points on those, with all lengths scaled to each one's own lattice. The face is an ideal one, in a small cell with no other defect, and energies are electronic unless they say otherwise. The slab is Ni54, 10.1 Å thick with its lowest 18 atoms held, in a cell of 0.48 nm² by 23.6 Å. Its k-mesh is 3×3 for structures and 5×5 for energies, which are extrapolated from a Gaussian smearing of 0.2 eV, and have a dipole correction. The slab is a ferromagnet in every run, and rev-vdW-DF2's nonlocal term has its form for spin. Against rev-vdW-DF2's, lengths are +1.8% in RPBE, +1.2% in BEEF-vdW, -0.6% in r²SCAN+rVV10. The guest is counted from solid Ta, and the atom that it replaces from ferromagnetic solid Ni.", "search": "One Ni atom was replaced in each of 3 of its planes. At each site, PET-MAD relaxed 32 starts up to 1.5 Å off the site, and DFT the lowest one or two that stayed within 2.4 Å of it and left the other atoms on theirs. Any structure in which whole planes of the film had slid was set aside, even if lower, since these values are for the unfaulted film. The guest may be lower between the atoms, on top of the face, or where a neighbour has filled the site, none of which is sought here, and nor is any barrier.", "known_errors": ["Our check against measurements, mostly quoted ones, had only lone atoms in pure metals, with no halogen and only two on a lattice site. It added the interstitials' zero-point energies. For the deepest H's energy against the enthalpy of solution in the bulk, in 14 cases (H), rev-vdW-DF2 was off by a mean 0.11 eV (24% of their mean size), and by 21% in the changes between them, which met our mark. The first figure is 42% in RPBE, 52% in BEEF-vdW and 23% in r²SCAN+rVV10. For the face's state against the deepest, beside the enthalpy of segregation, in 15 cases (C, S, Si and H), rev-vdW-DF2 was off by a mean 0.29 eV (23% of their mean size), and by 56% in the changes between them, which missed our mark. The first figure is 25% in RPBE, 25% in BEEF-vdW and 30% in r²SCAN+rVV10. Those on a lattice site were off by 0.70 eV (50%) and 0.75 eV (79%), against measurements that we had marked beforehand as weak.", "In random samples, the differences between a case's states and tops moved by a mean 0.01 eV (1% of their mean size) and at most 0.10 eV, in 174 cases, with two more k-points each way in rev-vdW-DF2. Lone atoms' formation energies then moved by a mean 0.01 eV (1% of their mean size) and at most 0.14 eV, in 171 cases. The Bader charges' grid wasn't tested.", "Our DFT code, a second code with its own datasets, differed on the energies between states and tops by a mean 0.02 eV (1% of their mean size) and at most 0.14 eV, in 122 cases, and in r²SCAN+rVV10 by a mean 0.02 eV (1% of their mean size) and at most 0.15 eV, in 122 cases. It didn't repeat the formation energies.", "On lattice sites, a larger slab moved those differences in rev-vdW-DF2 by a mean 0.11 eV (13% of their mean size) and at most 0.53 eV, in 18 cases, and the formation energies by a mean 0.09 eV (5% of their mean size) and at most 0.59 eV, in 20 cases.", "Between the atoms, a larger slab moved those differences in rev-vdW-DF2 by a mean 0.08 eV (4% of their mean size) and at most 0.37 eV, in 9 cases, and the formation energies by a mean 0.05 eV (4% of their mean size) and at most 0.20 eV, in 9 cases.", "With three times the starts, on the same potential, 1 of 119 states and 1 of 15 tops were new or over 0.05 eV lower."], "sites": [{"site_under_the_outermost_atoms_Å": 0.0, "the_guest_lies": "in the site", "formation_energy_eV": {"rev-vdW-DF2": -0.75, "RPBE": -0.57, "BEEF-vdW": -0.51, "r²SCAN+rVV10": -0.26, "range": "0.49 eV, 94% of their mean size", "signs": "agree"}, "energy_over_that_at_4.0_Å_eV": {"rev-vdW-DF2": 0.22, "RPBE": 0.31, "BEEF-vdW": 0.36, "r²SCAN+rVV10": 0.24, "range": "0.14 eV, 50% of their mean size", "signs": "agree"}, "in_rev-vdW-DF2": {"move_off_the_site_Å": 0.11, "height_over_the_clean_face's_outermost_atoms_Å": 0.11, "nearest_neighbours_Å": {"Ni": [2.49, 2.49, 2.49, 2.49, 2.49, 2.49, 2.53, 2.53, 2.53]}, "bader_charge_e": 1.1, "largest_move_of_a_film_atom_Å": 0.05, "change_of_the_cell's_moment_μB": -4.4, "it_and_its_neighbours_Å": "Ta 0.00 0.00 0.11; Ni -1.25 -2.16 0.04; Ni 1.25 -2.16 0.04; Ni 2.49 0.00 0.04; Ni -2.49 0.00 0.04; Ni -1.24 2.16 0.04; Ni 1.24 2.16 0.04; Ni 0.00 -1.43 -1.97; Ni 1.24 0.72 -1.97; Ni -1.24 0.72 -1.97"}}, {"site_under_the_outermost_atoms_Å": 2.0, "the_guest_lies": "in the site", "formation_energy_eV": {"rev-vdW-DF2": -1.28, "RPBE": -1.16, "BEEF-vdW": -1.15, "r²SCAN+rVV10": -0.7, "range": "0.58 eV, 54% of their mean size", "signs": "agree"}, "energy_over_that_at_4.0_Å_eV": {"rev-vdW-DF2": -0.31, "RPBE": -0.28, "BEEF-vdW": -0.28, "r²SCAN+rVV10": -0.19, "range": "0.12 eV, 45% of their mean size", "signs": "agree"}, "in_rev-vdW-DF2": {"move_off_the_site_Å": 0.13, "height_over_the_clean_face's_outermost_atoms_Å": -1.87, "nearest_neighbours_Å": {"Ni": [2.49, 2.49, 2.49, 2.49, 2.49, 2.49, 2.49, 2.49, 2.49, 2.59, 2.59, 2.59]}, "bader_charge_e": 1.25, "largest_move_of_a_film_atom_Å": 0.16, "change_of_the_cell's_moment_μB": -4.9, "it_and_its_neighbours_Å": "Ta 0.00 0.00 -1.87; Ni 1.25 -0.72 0.16; Ni -1.26 -0.72 0.16; Ni 0.00 1.45 0.16; Ni 1.25 -2.15 -1.97; Ni 2.49 0.00 -1.97; Ni -1.25 -2.15 -1.97; Ni 1.24 2.16 -1.97; Ni -2.49 0.00 -1.97; Ni -1.24 2.16 -1.97; Ni -1.24 0.72 -4.02; Ni 1.25 0.72 -4.02; Ni 0.00 -1.44 -4.02"}}, {"site_under_the_outermost_atoms_Å": 4.0, "the_guest_lies": "in the site", "formation_energy_eV": {"rev-vdW-DF2": -0.97, "RPBE": -0.87, "BEEF-vdW": -0.87, "r²SCAN+rVV10": -0.51, "range": "0.46 eV, 57% of their mean size", "signs": "agree"}, "in_rev-vdW-DF2": {"move_off_the_site_Å": 0.06, "height_over_the_clean_face's_outermost_atoms_Å": -3.95, "nearest_neighbours_Å": {"Ni": [2.49, 2.49, 2.49, 2.49, 2.49, 2.49, 2.52, 2.52, 2.52, 2.53, 2.53, 2.53]}, "bader_charge_e": 1.22, "largest_move_of_a_film_atom_Å": 0.12, "change_of_the_cell's_moment_μB": -4.6, "it_and_its_neighbours_Å": "Ta 0.00 0.00 -3.95; Ni -1.25 -2.16 -3.97; Ni 1.25 -2.16 -3.97; Ni 2.49 0.00 -3.97; Ni -2.49 0.00 -3.97; Ni -1.24 2.16 -3.97; Ni 1.25 2.16 -3.97; Ni -1.26 -0.73 -1.89; Ni 0.00 1.45 -1.89; Ni 1.26 -0.73 -1.89; Ni 0.00 -1.44 -6.04; Ni -1.25 0.72 -6.04; Ni 1.25 0.72 -6.04"}}], "run_times": ["rev-vdW-DF2 single points on a crystal at several volumes in VASP, 2 runs (1 atoms): 356 to 398 s each on 16 vCPUs (AMD EPYC).", "RPBE single points on a crystal at several volumes in VASP, 2 runs (1 atoms): 25 to 41 s each on 16 vCPUs (AMD EPYC).", "BEEF-vdW single points on a crystal at several volumes in VASP, 2 runs (1 atoms): 380 to 386 s each on 16 vCPUs (AMD EPYC).", "r²SCAN+rVV10 single points on a crystal at several volumes in VASP, 2 runs (1 atoms): 97 to 106 s each on 16 vCPUs (AMD EPYC).", "a search with the learned potential PET-MAD, 4 runs (54 atoms): 47 to 65 s each on 16 vCPUs (AMD EPYC, Intel Xeon).", "rev-vdW-DF2 relaxation of a slab in VASP, with the learned potential PET-MAD choosing the steps, 5 runs (54 atoms): 1,808 to 2,287 s each on 16 vCPUs (AMD EPYC).", "rev-vdW-DF2 single point on a slab in VASP, with Bader's charges by critic2, 4 runs (54 atoms): 2,227 to 4,289 s each on 16 vCPUs (AMD EPYC, Intel Xeon).", "RPBE, BEEF-vdW and r²SCAN+rVV10 single points on a slab in VASP, 4 runs (54 atoms): 14,018 to 20,905 s each on 16 vCPUs (AMD EPYC)."]}